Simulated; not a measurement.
{"material": "amorphous Si₆₇La₃₃ oxide", "nominal_atomic_percent": {"La": 11.64, "O": 64.73, "Si": 23.63}, "how_its_cells_were_made": "The learned potential PET-MAD-S 1.6 cooled 6 melts of about 102 atoms (starting temperature 3800 to 4300 K) at 84 to 94 K/ps, with its pressure corrected to DFT's, to 45% of their starting temperature, and then to 300 K in a few ps. VASP, in r²SCAN+rVV10 without spin, then relaxed each glass's atoms and volume at 0 K. Springs kept the hot anions from pairing. So fast a quench leaves more disorder than a real glass has, and the composition may really crystallise or unmix.", "cells": 6, "density": {"method": "The volume that VASP's r²SCAN+rVV10 gave after the learned potential's quench.", "known_error": "It was 4% from the measured density (root mean square) in 45 oxide glasses and dense films.", "g_per_cm3": 3.91}, "thermal_conductivity": {"method": "Calculated by the harmonic theory of Allen and Feldman, in r²SCAN+rVV10 without spin, by our plane-wave PAW DFT code. That relaxed each cell's atoms again at its volume, to 0.003 eV/Å, and found its force constants by perturbation theory, at 500 eV and Γ. They were interpolated to 4×4×4 wavevectors, with the long-ranged forces of the Born charges. A mode's diffusivity sums its couplings to the others by the heat flux, and we gave that sum's delta function a Gaussian's standard deviation of 1.3 meV, which is four spacings of the lower half of the modes. The modes have Bose–Einstein statistics, and the structure is frozen at every temperature. Anharmonicity, the long free paths of sound waves, any electrons' heat and a film's interfaces are left out.", "known_error": "It usually reads low, and it failed its check on films. For about 55 bulk oxide glasses at room temperature, it gave a median 0.8 of the measured value, and 0.65 to 1.1 for eight in ten. About a quarter of those were measured as diffusivities, which we multiplied by our own heat capacities. For 19 oxide and nitride films the median was 0.8 too, but that range was 0.5 to 1.6, and it predicted the changes between one laboratory's films no better than assuming none. In–Zn and In–Ga–Zn oxides read 0.45 to 0.75, and no oxide of Hf or Zr could be checked. Other temperatures are nearly unchecked, and the cold values can be much lower still, as Si₃N₄'s was at 100 K.", "numerical_tests": "In tests on three to fourteen oxide cells each, other k-points, a higher cutoff or HSE06 moved the value at 300 K by under 2%. Twice the atoms moved Al₂O₃'s by 2%, and SiO₂'s by −1 ± 8%. VASP's force constants, with our own sum, agreed within 3% in two cells.", "cautions": ["Some of these results are doubtful; see the notes after them."], "at_300_k_w_per_m_k": 0.64, "its_standard_error_over_the_cells": 0.007, "by_cell_at_300_k_w_per_m_k": {"1": 0.616, "2": 0.625, "3": 0.656, "4": 0.64, "5": 0.664, "6": 0.638}, "thermal_diffusivity_at_300_k_mm2_per_s": 0.33, "by_temperature_w_per_m_k": {"100 K": 0.351, "150 K": 0.463, "200 K": 0.54, "250 K": 0.597, "300 K": 0.64, "400 K": 0.699, "500 K": 0.737, "600 K": 0.762}, "notes_on_the_results": {"cautions": ["In cells 2 and 5, some interpolated modes away from Γ are imaginary, and are left out."]}}, "minimum_thermal_conductivity": {"method": "Cahill and Pohl's formula, for comparison, with the speeds of sound from Voigt's averages of VASP's r²SCAN+rVV10 elastic constants. For those a learned potential proposed how the ions follow a strain.", "known_error": "For about 75 oxides and nitrides, the value at 300 K was a median 1.0 times the measured one, and 0.7 to 1.6 for eight in ten. Such cells' Young's moduli average about a fifth under the measured ones, so the speeds are probably a tenth low.", "longitudinal_and_transverse_speeds_km_per_s": [4.89, 2.7], "at_300_k_w_per_m_k": 0.89, "at_high_temperature_w_per_m_k": 0.98}, "thermodynamics": {"method": "Our harmonic sums over the same r²SCAN+rVV10 modes of our DFT code, at constant volume.", "known_error": "They weren't checked against measurements. They leave out anharmonicity, expansion, the glass transition and the configurational entropy.", "heat_capacity_j_per_g_k": {"100 K": 0.209, "150 K": 0.306, "200 K": 0.383, "250 K": 0.445, "300 K": 0.495, "400 K": 0.57, "500 K": 0.618, "600 K": 0.651}, "vibrational_entropy_at_300_k_j_per_k_and_mole_of_atoms": 17.7, "zero_point_energy_mev_per_atom": 88.3}, "vibrations": {"method": "Our sums over the same harmonic r²SCAN+rVV10 modes and Allen–Feldman diffusivities of our DFT code, with the cells pooled. A participation ratio is 1 where all atoms share a mode's energy equally.", "known_error": "They weren't checked against measurements. In four cells of various glasses, VASP's wavenumbers agreed within about 5 cm⁻¹ (root mean square). So small a cell describes the lowest band poorly, and overstates a localised mode's participation ratio.", "columns": ["per cent of the modes", "their mean diffusivity in mm²/s", "per cent of the conductivity at 300 K", "their mean participation ratio at Γ", "per cent of the infrared intensity at Γ, by the Born charges of every cell"], "by_wavenumber_per_cm": {"0 to 100": [9.4, 0.593, 25.4, 0.21, 1.0], "100 to 200": [16.1, 0.396, 28.0, 0.37, 5.5], "200 to 300": [13.3, 0.289, 15.7, 0.41, 5.8], "300 to 400": [11.8, 0.279, 12.0, 0.4, 5.8], "400 to 500": [11.9, 0.272, 10.2, 0.41, 10.7], "500 to 600": [6.7, 0.193, 3.5, 0.33, 4.4], "600 to 700": [3.7, 0.115, 0.9, 0.24, 2.0], "700 to 800": [4.4, 0.128, 1.0, 0.21, 4.7], "800 to 900": [3.8, 0.066, 0.3, 0.1, 9.0], "900 to 1000": [8.8, 0.156, 1.4, 0.18, 25.8], "1000 to 1100": [7.5, 0.234, 1.3, 0.19, 18.7], "1100 to 1200": [2.3, 0.224, 0.3, 0.07, 5.8], "1200 to 1300": [0.3, 0.053, 0.0, 0.02, 0.7]}}, "dielectric_response": {"method": "Perturbation theory in r²SCAN+rVV10 by our DFT code, on a shifted 2×2×2 mesh, with the ions' part from the harmonic modes at Γ. One soft mode can dominate that part in a cell, so these are medians over every cell.", "known_error": "These weren't themselves checked against measurements. In 356 oxide cells both constants were a median 2% above those of a method in VASP, whose static constant erred by about 25% against measured oxides. That one was 1.6 to 1.8 times too high for five of nine films with much La or Zr, and only 0.4 to 0.6 of the four highest measured constants, those of Nb₂O₅, SrTa₂O₆, LaLuO₃ and a bismuth borate.", "electronic_dielectric_constant": 2.92, "static_dielectric_constant": 10.4, "mean_born_charges_e": {"La": 3.98, "O": -1.9, "Si": 3.24}}, "run_times": ["r²SCAN+rVV10 relaxation, perturbation theory with a field and Allen–Feldman sums in our DFT code, 6 runs (102 atoms): 359 to 594 s each on 16 vCPUs (AMD EPYC)."]}